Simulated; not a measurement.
{"formula": "FeNi3", "space_group": "Imm2", "property": "orbital make-up of the electronic states", "method": {"name": "r²SCAN, with Löwdin's projections of the states", "program": "our DFT code", "known_error": "In our tests on 61 crystals, our DFT code and VASP agreed within 0.05 eV on a centre and 1 point on a share nine times in ten, but another choice of orbitals often changes a share by 10 to 60% of itself, and typically moves a centre by 0.1 eV, or by 0.3 for an early metal's d and 0.7 for a metal's p."}, "notes": ["Our DFT code projects the states on free atoms' orbitals, made orthogonal by Löwdin's method, and our own script averages over energy, so counts and shares are approximate.", "A shell's centre is the mean energy of the middle 80% of its filled states, over all its element's atoms, and its marks are the means around their 10% and 90% points. Its count includes its share of the bonds, so a formally empty shell has one too.", "Energies are from the Fermi level, and states are counted down to −12 eV. A shell may have gaps between its marks, so its centre is a mean and needn't be a level. Weight in a distant band can pull a mark far out, and the centre too.", "Densities of states are of both spins, and are converged to about 5%, except beside narrow peaks and in dips. Those at the Fermi level are averaged over about 0.1 eV, so beside a steep edge they take in its tail.", "The rest of the states lies in shells that aren't named, such as most elements' outer s, or in no orbital, as between the atoms. Most metals' empty p shells aren't projected on, so their neighbours' counts and shares take in part of that weight.", "The remaining notes are on the crystal's structure and ground state.", "r²SCAN puts the magnetic metals Cr, Fe and Co too low in energy beside many of their compounds, so one that has been made can seem unstable, most of all where that element is among its competing phases.", "r²SCAN can give a metal moments that are too large, or that the real one lacks, and can choose the wrong order."], "structure": {"cell": {"a": 2.493, "b": 8.129, "c": 4.286}, "sites": [["Fe", "2a", 0, 0, 0], ["Ni", "2b", 0, 0.5, 0.0004], ["Ni", "4d", 0, 0.2496, 0.6646]], "relaxed_in": "r²SCAN", "starting_structure": "a calculated one from the Alexandria database"}, "values": {"filled_shells": {"Fe 3d": {"electrons_per_atom": 6.7, "centre_eV": -3.28, "lower_mark_eV": -5.2, "upper_mark_eV": -1.0}, "Ni 3d": {"electrons_per_atom": 8.8, "centre_eV": -2.37, "lower_mark_eV": -4.3, "upper_mark_eV": -0.9}}, "states_at_the_fermi_level_per_eV_per_atom": 1.05, "mean_states_per_eV_per_atom_in_ranges_from_the_fermi_level": {"−1.5 to 0 eV": 1.55, "−0.3 to 0 eV": 1.12, "0 to 0.3 eV": 0.93, "0 to 1.5 eV": 0.84}, "shares_at_the_fermi_level_percent": {"Ni 3d": 70, "Fe 3d": 19, "the rest": 11}, "states_at_the_fermi_level_per_eV_per_atom_of_its_element": {"Fe 3d": 0.79, "Ni 3d": 0.98}}, "ground_state": {"method": "r²SCAN", "program": "our DFT code", "energy_above_hull_meV_per_atom": 102, "magnetic_order": "ferromagnetic"}, "notes_on_the_results": {"notes": ["Within 1.5 eV of the Fermi level the density of states, per eV and atom and averaged over about 0.1 eV, is highest (3.45) at −1.30 eV. It stays above half of that from −2.18 to −1.07 eV, which reaches beyond those 1.5 eV. Within 1.5 eV of the Fermi level it is lowest (0.44) at the upper end of that range.", "The remaining notes are on the crystal's structure and ground state.", "The crystal lies 102 meV per atom above another structure of this formula, a measured one (COD 9013941) in space group Pm-3m."]}, "run_times": {"this_property": ["Our DFT code, r²SCAN single point with density of states (4 atoms, 15×15×15 k-mesh, 27×27×27 k-mesh for the density of states, spin-polarised): 2.2 min on 16 vCPUs (AMD EPYC)."]}}